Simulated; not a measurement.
{"formula": "Rb2SiO3", "space_group": "P2_1/c", "property": "effective masses", "method": {"name": "r²SCAN without spin–orbit coupling or phonons, as the bare bands' conductivity masses, averaged over each edge's carriers at 300 K", "program": "The DFT code and BoltzTraP2 26.3.1", "known_error": "We have no test on bands as narrow as its holes', whose masses depend strongly on the functional, and whose real carriers often hop as small polarons, while in our tests the electrons' masses of 12 semiconductors were 8% off HSE06's."}, "notes": ["A carrier's mass is the harmonic mean over directions.", "The distance to the next band is the least at one k-point, among the states within 0.1 eV of the edge.", "A density-of-states mass gives the effective density of states at 300 K, and can lie under the conductivity mass where a band isn't parabolic.", "Values are capped at 50 mₑ. A heavier mass is only rough, and the interpolation's noise can make it far too light.", "Coordinates of k are in the reciprocal axes of the conventional cell.", "The remaining notes are on the crystal's structure and ground state.", "The gap in r²SCAN is typically 20 to 30% too narrow, by our tests."], "values": {"electron_mass_mₑ": 0.48, "electron_masses_by_direction_mₑ": {"at 25° from a": 0.5, "across that direction": 0.47}, "electron_density_of_states_mass_mₑ": 0.48, "effective_density_of_conduction_states_at_300_K_per_cm3": 8.2e+18, "conduction_bottom_at": "Γ", "distance_to_the_next_conduction_band_eV": 0.55, "hole_mass_mₑ": "over 50", "hole_masses_by_direction_mₑ": {"at 4° from the normal to the bc plane": 39, "across that direction": "over 50"}, "hole_density_of_states_mass_mₑ": 21, "effective_density_of_valence_states_at_300_K_per_cm3": 2.5e+21, "valence_top_at": "zone-boundary point k = (0, 0.5, 0)", "distance_to_the_next_valence_band_eV": 0.0}, "structure": {"cell": {"a": 6.528, "b": 13.294, "c": 16.369, "beta": 107.73}, "sites": [["Rb", "4e", 0.006, 0.1105, 0.4167], ["Rb", "4e", 0.1091, 0.1205, 0.8629], ["Rb", "4e", 0.1273, 0.6937, 0.3038], ["Rb", "4e", 0.2787, 0.5858, 0.5302], ["Rb", "4e", 0.3457, 0.5106, 0.7801], ["Rb", "4e", 0.4385, 0.6528, 0.9937], ["Si", "4e", 0.1681, 0.1271, 0.6356], ["Si", "4e", 0.2715, 0.1522, 0.1045], ["Si", "4e", 0.4563, 0.2447, 0.2834], ["O", "4e", 0.0598, 0.5938, 0.8552], ["O", "4e", 0.1061, 0.0652, 0.1113], ["O", "4e", 0.1341, 0.2391, 0.5853], ["O", "4e", 0.2785, 0.0511, 0.5855], ["O", "4e", 0.2981, 0.7305, 0.6643], ["O", "4e", 0.3086, 0.1969, 0.336], ["O", "4e", 0.3355, 0.1505, 0.7342], ["O", "4e", 0.3982, 0.1344, 0.036], ["O", "4e", 0.4534, 0.1695, 0.2009]], "relaxed_in": "r²SCAN", "starting_structure": "a measured one from the Crystallography Open Database"}, "ground_state": {"method": "r²SCAN", "program": "dft", "energy_above_hull_meV_per_atom": 0, "magnetic_order": "none"}, "notes_on_the_results": {"notes": ["The valence band comes within 0.02 eV of its top at Γ too.", "Holes, whose edge lies at the zone-boundary point k = (0, 0.5, 0): 38.6 mₑ at 4° from the normal to the bc plane and 100 across that direction, with a harmonic mean of 65. Their band comes within 0.02 eV of that edge at Γ, where the gap counts as direct. Their density-of-states mass, with all bands and valleys, is 21.4 mₑ. Two bands meet at the edge, to within 5 meV."]}, "run_times": {"this_property": ["r²SCAN single point with band energies, 7 runs (72 atoms, 8 k-points): from 22 s (bands at 1 k-point) to 6.7 min (bands at 320 k-points) on 16 vCPUs, summing to 20 min.", "BoltzTraP2, band interpolation and Boltzmann transport (72 atoms, 22 bands, 301 irreducible k-points): 9 s on 4 vCPUs (AMD EPYC).", "Together these used 5.3 vCPU-hours."]}}